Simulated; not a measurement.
{"formula": "HgPu2Br6", "space_group": "C2/m", "property": "band gap", "method": {"name": "HSE06, without phonons or spin–orbit coupling", "program": "dft", "known_error": "We have no test on such magnets, and in our tests on four magnetic dioxides of actinides HSE06 missed the measured gap by 0.3 eV on average."}, "notes": ["Whether the gap is direct is judged in the zone of the magnetic cell, which is twice as large as the crystal's primitive cell and folds its bands.", "Spin–orbit coupling, which is left out, splits a partly filled f shell, and may change this gap markedly.", "The remaining notes are on the crystal's structure and ground state.", "A partly filled 5f shell has several states in r²SCAN, and a calculation can end in one that is up to 0.1 eV per atom above the lowest, with another gap and another ranking of the magnetic orders. An order of the 5f electrons can distort a crystal far more here than it really does: in our tests it strained a cubic one by 3.5%.", "r²SCAN puts the filled 5f levels of plutonium too high and the empty ones too low, so the real gap may be much wider than r²SCAN's, as it was by 1.5 to 2 eV in our tests of three dioxides.", "r²SCAN+rVV10 can choose the wrong magnetic order, or give one to a crystal that really has none."], "caution": "The crystal's structure or ground state is in some doubt; see the notes after the results.", "structure": {"cell": {"a": 7.301, "b": 13.647, "c": 7.06, "beta": 96.31}, "sites": [["Hg", "2a", 0, 0, 0], ["Pu", "4h", 0, 0.3394, 0.5], ["Br", "4i", 0.3816, 0, 0.7225], ["Br", "8j", 0.1668, 0.2047, 0.2566]], "relaxed_in": "r²SCAN+rVV10", "starting_structure": "a calculated one from the Alexandria database"}, "values": {"band_gap_eV": 2.01, "gap_type": "direct", "least_direct_gap_eV": 2.01, "band_gap_with_spin_orbit_eV": null}, "ground_state": {"method": "r²SCAN+rVV10", "program": "dft", "energy_above_hull_meV_per_atom": 123, "band_gap_eV": 0.85, "band_gap_with_spin_orbit_eV": 0.81, "magnetic_order": "antiferromagnetic"}, "notes_on_the_results": {"notes": ["HSE06 with spin–orbit coupling isn't set up here for magnets. The change that the coupling makes in r²SCAN+rVV10 would leave a gap of 1.97 eV, but what it does to this partly filled shell there needn't hold in HSE06.", "The remaining notes are on the crystal's structure and ground state.", "The crystal's relaxation began in space group P-31m with 9 atoms in the primitive cell, and didn't keep that symmetry.", "The ground state's moments on plutonium are the spins alone, without the orbital moments that spin–orbit coupling brings. The real moments on plutonium, and their order, may be quite different, or they may vanish."]}, "run_times": {"this_property": ["HSE06 single point with band energies, 2 runs (18 atoms, 12 k-points, bands at 3 k-points, spin-polarised): 6.3 to 12 min each on 32 vCPUs (Intel Xeon).", "PBEsol+U single point, 2 runs (18 atoms, 4 k-points, spin-polarised): 25 to 61 s each on 4 vCPUs (Intel Xeon).", "PBEsol+U search for the lowest filling of the orbitals (18 atoms, 4 k-points, spin-polarised, light settings): 2.1 min on 4 vCPUs (Intel Xeon).", "Together these used 10 vCPU-hours."]}}